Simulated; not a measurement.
{"formula": "SrCaCr2O8", "space_group": "I-4m2", "property": "Seebeck coefficient against doping and temperature", "of": {"carriers": "electrons"}, "method": {"name": "Boltzmann equation at a constant relaxation time, on HSE06's bands with spin–orbit coupling, as our own script fitted them to its levels and r²SCAN's", "program": "The DFT code and BoltzTraP2 26.3.1", "known_error": "In our only tests with gaps over 1 eV in r²SCAN, on three oxides and TiCoSb, whose gaps reach 2.2 eV, it fell short of all 14 measured coefficients, typically by a third."}, "notes": ["BoltzTraP2 interpolated the bands from 77 k-points that symmetry leaves distinct, and misses further points near the edges by about 1 meV.", "Each mass is that of one parabolic band with as many electrons and the same conductivity or Seebeck coefficient.", "The values without an axis are for grains of all orientations side by side.", "While one sign of carrier conducts, the coefficient depends on how the relaxation time changes with energy, and not on its length. The second set of values has scattering in proportion to the density of states, which in doped crystals missed measurements by more, nearly always falling short, and sometimes had the wrong sign.", "The highest power factor is sought among the dopings of 10¹⁷ to 10²¹ per cm³ that give the coefficient the carriers' own sign, and leave the Fermi level within 0.5 eV of the gap.", "Doping only moves the Fermi level in the static crystal's bands, which is crude at 10²¹ per cm³. Phonon drag and polarons are left out, and whether the crystal can be so doped or so heated isn't calculated.", "The remaining notes are on the crystal's structure and ground state.", "In a chromate or an alkali metal's vanadate, the gap in r²SCAN can be too wide, as four were by 15 to 23% in our tests."], "values": {"net_doping_per_cm3": [1e+18, 1e+19, 1e+20, 1e+21], "seebeck_coefficient_microvolt_per_K": {"300 K": [-532, -336, -154, -42], "600 K": [-625, -427, -235, -82], "900 K": [-681, -483, -288, -118]}, "seebeck_coefficient_with_scattering_by_density_of_states_microvolt_per_K": {"300 K": [-478, -284, -111, -15], "600 K": [-568, -371, -181, -32], "900 K": [-620, -422, -228, -56]}, "seebeck_coefficient_by_axis_microvolt_per_K": {"a": {"300 K": [-532, -336, -154, -43], "600 K": [-625, -428, -236, -83], "900 K": [-682, -484, -289, -118]}, "c": {"300 K": [-531, -335, -153, -41], "600 K": [-623, -425, -234, -82], "900 K": [-680, -482, -288, -120]}}, "conductivity_over_relaxation_time_1e18_per_ohm_m_s": {"300 K": [0.02, 0.2, 1.9, 16], "600 K": [0.018, 0.18, 1.8, 14], "900 K": [0.016, 0.16, 1.5, 12]}, "conductivity_over_relaxation_time_by_axis_1e18_per_ohm_m_s": {"a": {"300 K": [0.019, 0.19, 1.9, 15], "600 K": [0.018, 0.18, 1.7, 14], "900 K": [0.015, 0.15, 1.5, 12]}, "c": {"300 K": [0.021, 0.21, 2.0, 16], "600 K": [0.019, 0.19, 1.8, 15], "900 K": [0.016, 0.16, 1.6, 12]}}, "fermi_level_above_the_conduction_band_bottom_eV": {"300 K": [-0.1, -0.03, 0.04, 0.23], "600 K": [-0.25, -0.13, 0.0, 0.22], "900 K": [-0.43, -0.25, -0.06, 0.18]}, "conductivity_mass_in_electron_masses": {"300 K": [1.4, 1.4, 1.5, 1.8], "600 K": [1.6, 1.6, 1.6, 1.9], "900 K": [1.8, 1.8, 1.8, 2.3]}, "seebeck_mass_in_electron_masses": {"300 K": [1.3, 1.4, 1.4, 1.4], "600 K": [1.4, 1.4, 1.4, 1.4], "900 K": [1.4, 1.4, 1.4, 1.5]}, "highest_power_factor_over_relaxation_time_1e10_W_per_m_K2_s": {"300 K": 4.6, "600 K": 12, "900 K": 19}, "doping_at_that_power_factor_per_cm3": {"300 K": 1e+20, "600 K": 3e+20, "900 K": 5e+20}, "seebeck_coefficient_at_that_power_factor_microvolt_per_K": {"300 K": -136, "600 K": -144, "900 K": -158}, "gap_of_these_bands_eV": 3.79}, "structure": {"cell": {"a": 7.393, "c": 6.391}, "sites": [["Sr", "2a", 0, 0, 0], ["Ca", "2c", 0, 0.5, 0.25], ["Cr", "2b", 0, 0, 0.5], ["Cr", "2d", 0, 0.5, 0.75], ["O", "8i", 0.1786, 0, 0.653], ["O", "8i", 0.3262, 0, 0.0911]], "relaxed_in": "r²SCAN", "starting_structure": "a calculated one from the Alexandria database"}, "ground_state": {"method": "r²SCAN", "program": "dft", "energy_above_hull_meV_per_atom": 16, "magnetic_order": "none"}, "notes_on_the_results": {"notes": ["The bands are r²SCAN's, corrected by a fit to HSE06's own levels at 38 k-points. Near the edges the fit misses a point that is left out of it by about 1 meV, on average.", "The bands have a gap of 3.79 eV, against a gap of 2.68 eV in r²SCAN with spin–orbit coupling.", "Within 0.3 eV of their bottom, the conduction bands have minima at Γ (one valley)."]}, "run_times": {"this_property": ["r²SCAN+SOC single point with band energies, 2 runs (12 atoms, 45 k-points): 12 s (bands at 30 k-points) and 22 s (bands at 71 k-points) on 16 vCPUs (AMD EPYC).", "r²SCAN+SOC single point with band energies (12 atoms, 45 k-points, bands at 6 k-points): 31 s on 4 vCPUs (Intel Xeon).", "Gaussian-process model of a hybrid's correction to the bands, 3 runs: 1 to 2 s each on 4 vCPUs (Intel Xeon), summing to 4 s.", "HSE06+SOC single point with band energies, 2 runs (12 atoms, 3×3×3 k-mesh, light settings): 83 s (bands at 14 k-points) and 1.9 min (bands at 18 k-points) on 16 vCPUs (AMD EPYC).", "BoltzTraP2, band interpolation and Boltzmann transport (12 atoms, 24 bands, 77 irreducible k-points): 10 s on 4 vCPUs (AMD EPYC).", "BoltzTraP2, band interpolation and search for valleys (12 atoms, 24 bands, 77 irreducible k-points): 3 s on 4 vCPUs (AMD EPYC).", "Together these used 65 vCPU-minutes."]}}